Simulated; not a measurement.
{"step": "Ru(C6H6)(chd)* → Ru(cyclo[CH2CHCHCHCHCH])(C6H6)* + H*", "covered_by": "H*, 26 in the cell, or 16.1 a nm²", "abbreviations": {"chd": "1,3-cyclohexadiene, C6H8", "C6H6": "benzene, C6H6"}, "face": "RuAl(100)", "about": "Part of a network of reactions for the thermal atomic layer deposition of RuAl on itself. The slab was cut from the crystal at rev-vdW-DF2's lattice (a = 2.993 Å), and is 8.8 Å thick, with its lowest 57% of atoms held and Al outermost. In rev-vdW-DF2 it had the lowest surface energy of 8 endings of 5 low-index faces that aren't polar, each in its smallest cell, at chemical potentials midway between those of the film's equilibria with its two neighbouring solids. In rev-vdW-DF2's tests of this slab with Cl, CO and an adatom, a finer k-mesh than the energies' moved an energy of adsorption by up to 0.02 eV (0.9%), a wider cell (where the site was the same) by 0.02 eV (0.9%), and more held layers by 0.02 eV (1.2%), where the percentages are of those energies' mean size.", "method": "Plane-wave PAW DFT in our DFT code. rev-vdW-DF2 made the structures and vibrations, from starts that learned potentials proposed, and r²SCAN+rVV10, optB88-vdW and RPBE are single points on those structures. optB88-vdW is close kin to rev-vdW-DF2, so their agreement shows little. RPBE has no dispersion, so it binds large fragments too weakly, to the slab and to each other. A star marks what is adsorbed. Energies are electronic, with no zero-point energy unless they say so. PET-MAD ran with D3 dispersion. The slab is Al72Ru54, with its lowest 72 atoms held, in a cell of 1.61 nm² by 30 Å, with a dipole correction. Its k-mesh is 2×2 shifted for structures and 3×3 for energies, which are extrapolated from a Gaussian smearing of 0.2 eV. Each energy had a search for lower electronic states. rev-vdW-DF2's also tested for a magnet, and the other methods have spin only where it found one. In a bond or a structure the slab's atoms are marked (s) and the layer's (l), and z is from the slab's highest atom under the layer alone. Atoms count as bonded within 1.22 times the sum of their covalent radii plus 0.1 Å, and hollows of different stacking aren't told apart. Wavenumbers are with the slab held still, so by the reduced mass the stretch of a bond to one of its atoms is too low, by up to about half where that atom is much the lighter. The layer is held still too, so the stretch of a heavy atom's bond to one of its light atoms can be several times too low. The layer's copies are spectators, and whatever the equation names is added to them. Every structure has that same count, which stay whole on the slab but are arranged anew, and its energy is taken against the layer alone, as its own search arranged it, which needn't be the lowest way. What is added can squeeze the spectators into the rest of a small cell, which can cost more than on a wide face at this coverage. Only a metal atom that is added, bare or in a complex, may bond to spectators, and not if one of its ligands is their like. Any other bond to one counts as another species, and so as another step. Whether such a layer would form, or last at a process's temperature, isn't tested here. Each reactant and product is at its lowest found, in a cell of its own with the whole layer. But Ru(C6H6)(chd)* was sought by landing the free molecule, so a lower form may lie behind a barrier. A path may pass through such a form, and the values still count from the given one.", "the_layer_alone_in_rev-vdW-DF2": {"copies_by_their_bonds": {"H to 1 Ru": 15, "H to 1 Al": 11}}, "search": "The learned potential PET-MAD began 18 scans and 40 guesses with the bonds half made, tried tops in 32 further arrangements of the spectators, and refined the lowest. DFT tried 1 of its lowest paths, and a lower one may exist. Moves between sites, of the spectators too, are taken to be faster than the step.", "known_errors": ["Against 15 barriers of small molecules on Ru, Rh, Ir and NiAl, derived from measurements (three are those of functionals that match molecular beams, one of them RPBE), the mean absolute error was 0.41 eV (46% of the mean size) in rev-vdW-DF2, 0.50 (55%) in r²SCAN+rVV10, 0.35 (39%) in optB88-vdW and 0.16 (18%) in RPBE. On average rev-vdW-DF2 put the 7 from the gas 0.56 eV (77%) too low, the 5 splittings on the surface 0.29 eV (31%) too low and the 3 recombinations 0.28 eV (22%) too high. In rev-vdW-DF2, 29 differences between them of over 0.2 eV (0.87 on average) were 58% off, and 86% had the right sign. So rev-vdW-DF2 missed our pass mark (0.2 eV and 25%, with differences under 50% off and 85% right in sign). RPBE met it. Trends between faces are barely tested. No measured case had a halogen, a precursor or a large ligand, or was on Mo or a silicide.", "In all 26 whole reactions that were checked against tabulated enthalpies (of metal halides, carbonyls and RuO₄), all four methods put the way from the gaseous precursor to the film too far uphill, by a mean 1.6 to 1.9 eV a molecule (47% to 57% of the mean size). Their spread doesn't show this error, and how it's shared among the steps is unknown.", "That check is of clean faces. Among spectators only two values were checked, water's binding among O on Ru and CO's barrier to burning among O on Rh (with 0.44 of a layer, against the measured 0.5), and the mean absolute error was 0.18 eV (20% of the mean size) in rev-vdW-DF2, 0.33 (37%) in r²SCAN+rVV10, 0.18 (21%) in optB88-vdW and 0.27 (30%) in RPBE. These are too few for a pass.", "A lower arrangement may exist. A fragment that is no step's reactant has seldom had such a start.", "Of 161 random states and tops on covered faces, a search twice as long from another seed found one lower by over 0.1 eV for 29 (18%), by 1.12 eV at most, and only a higher one for 25. It found one for 1 of the 2 that had none.", "In 14 random cases with no spin in the narrower cells, VASP's r²SCAN+rVV10 gave the saddles' heights over their two ends within 0.008 eV of this program's on average (1.0% of their mean size), and 0.04 eV at worst."], "outcome": "The top is a saddle that was converged on DFT's forces, with a negative curvature along its mode. DFT relaxations from its two sides gave the structures before and after it. Those could stop at 0.05 eV/Å, so either may be a shelf and no true minimum. It's the highest point of a path of several stages, not all of which DFT followed.", "top_above_the_reactants_eV": {"covered": {"rev-vdW-DF2": 1.94, "optB88-vdW": 1.82, "RPBE": 2.16}, "clean": {"rev-vdW-DF2": 0.76, "r²SCAN+rVV10": 0.98, "optB88-vdW": 0.8, "RPBE": 1.12}}, "top_above_the_free_molecule_eV": {"covered": {"rev-vdW-DF2": 0.21, "r²SCAN+rVV10": 0.14, "optB88-vdW": 0.1, "RPBE": 2.08, "range": "1.98 eV, 313% of their mean size (0.11 eV without RPBE)", "signs": "agree"}, "clean": {"rev-vdW-DF2": 0.12, "r²SCAN+rVV10": 0.3, "optB88-vdW": 0.05, "RPBE": 1.33}}, "rise_of_the_top_from_the_clean_face_eV": {"rev-vdW-DF2": 0.09, "r²SCAN+rVV10": -0.16, "optB88-vdW": 0.06, "RPBE": 0.75, "range": "0.91 eV, 343% of their mean size (0.25 eV without RPBE)", "signs": "differ"}, "rates": {"about": "By transition-state theory, at kT/h over the highest in free energy of the top and the two sides, with no tunnelling, diffusion or count of equivalent paths. Where two fragments meet, a constant is per site, and is to be multiplied by both coverages. The adsorbate's atoms vibrate harmonically on a rigid slab, with imaginary modes and those under 50 cm⁻¹ raised to that, which understates the entropy of what is loosely bound. They leave out the layer's own vibrations and the entropy of its arrangements. The products apart have no energy here, so no rise to them is counted.", "°C": [200, 300, 400], "forward": {"rev-vdW-DF2_zero_point_change_to_the_top_eV": -0.21, "rev-vdW-DF2_prefactor_over_the_top_at_300_°C_per_s": "4.0e+12", "log10_rate_constant_per_s": {"rev-vdW-DF2": [-5.9, -2.6, -0.3], "r²SCAN+rVV10": [-7.9, -4.2, -1.7], "optB88-vdW": [-4.6, -1.5, 0.6], "RPBE": [-8.2, -4.5, -1.9], "range": [3.6, 3.0, 2.5], "range_without_RPBE": [3.3, 2.7, 2.3]}}, "from_the_gas": {"about": "Of an ideal gas that is trapped at every collision, and then either leaves or takes this step, on 15 sites a nm². It assumes a free way to where the path begins, which may be a ready hole in the layer, so the real chance may be orders of magnitude lower.", "collisions_per_site_and_s_at_10_Pa": [5000.0, 4600.0, 4200.0], "log10_chance_per_collision_if_the_way_in_is_free": {"rev-vdW-DF2": [-6.4, -6.2, -6.1], "r²SCAN+rVV10": [-5.6, -5.6, -5.6], "optB88-vdW": [-5.2, -5.3, -5.3], "RPBE": [-26.3, -22.7, -20.1], "range": [21.1, 17.4, 14.8], "range_without_RPBE": [1.2, 0.9, 0.8]}}}, "in_rev-vdW-DF2": {"apart": {"Ru(C6H6)(chd)*": "C to 1 Al (×4)", "H*": "H to 1 Ru"}, "along_the_path": {"before": {"eV_against_the_top_on_the_structures_mesh": -1.2, "parting_C8–H9_Å": 1.11, "bonded": "C to 1 Al (×4)"}, "top": {"eV_against_the_top_on_the_structures_mesh": 0.0, "parting_C8–H9_Å": 1.93, "bonded": "H to 1 Al; C to 1 Al (×4)"}, "after": {"eV_against_the_top_on_the_structures_mesh": -1.56, "parting_C8–H9_Å": 4.77, "bonded": "H to 1 Al; C to 1 Al (×4)"}}, "at_the_top": {"bonds_to_the_slab_Å": {"H9–Al(s)": [1.7], "C18–Al(s)": [2.49], "C20–Al(s)": [2.09], "C24–Al(s)": [2.33], "C26–Al(s)": [2.08]}, "own_bonds_Å": {"Ru1–C4": 2.08, "C2–C4": 1.42, "Ru1–C6": 2.19, "C4–C6": 1.47, "C6–C8": 1.43, "C8–C11": 1.49, "Ru1–C14": 2.09, "C2–C14": 1.45, "C11–C14": 1.53, "C16–C18": 1.38, "C18–C20": 1.49, "C20–C22": 1.5, "Ru1–C24": 2.18, "C22–C24": 1.44, "C16–C26": 1.47, "C24–C26": 1.52}, "bader_charge_e": -1.7, "bader_charges_e": {"Ru1": 0.59, "C2": -0.11, "C4": -0.11, "C6": -0.09, "C8": -0.01, "C11": 0.05, "C14": -0.08, "C16": -0.13, "C18": -0.24, "C20": -0.49, "C22": -0.25, "C24": -0.38, "C26": -0.5}, "work_function_eV": {"the_layer_alone": 5.49, "with_it": 4.23}, "moment_of_the_cell_μB": 0.37, "wavenumbers_cm-1": "356i 40 55 72 102 107 122 141 165 211 259 270 334 344 408 423 430 439 477 517 535 541 568 586 606 614 677 777 789 793 802 807 821 831 846 855 864 874 895 916 924 937 947 954 971 991 995 1033 1050 1077 1089 1099 1118 1147 1246 1264 1266 1270 1278 1299 1357 1358 1358 1367 1370 1392 1431 1519 2843 2870 2886 2917 2944 2973 3026 3034 3043 3047 3081 3088 3096", "to_the_nearest_spectators_Å": ["H23–H(l) 1.99", "H25–H(l) 2.03", "H23–H(l) 2.14"]}}, "notes": ["Ru(C6H6)(chd)* is bound differently on the clean face (no bond to the slab), so the two faces' values are of unlike states.", "The two faces' tops are bound in unlike ways, so their difference includes a change of path."], "doubts": ["The barrier to getting through the layer from the gas has no estimate here, and may be what limits this step."], "run_times": ["a search for a fragment's layers with the learned potential PET-MAD (164 atoms): 2,407 s on 16 vCPUs (Intel Xeon).", "anneals by molecular dynamics, and relaxations with a learned potential, and not DFT (152 atoms): 103 s on one shared H100.", "relaxations with a learned potential, and not DFT (152 atoms): 1 s on one shared H100.", "rev-vdW-DF2 relaxation of a slab in our DFT code, 4 runs (152 atoms): 57 to 400 s each on 16 vCPUs (AMD EPYC, Intel Xeon).", "rev-vdW-DF2 single point on a slab in our DFT code, with a search for lower electronic states, 4 runs (152 to 179 atoms): 43 to 1,368 s each on 16 vCPUs (AMD EPYC, Intel Xeon).", "a search for a fragment's poses with the learned potential PET-MAD (153 atoms): 1,210 s on 16 vCPUs (AMD EPYC).", "a search for a step's saddles with the learned potential PET-MAD, 2 runs (153 to 179 atoms): 3,801 to 4,520 s each on 16 vCPUs (AMD EPYC, Intel Xeon).", "a search for a fragment's poses among spectators with the learned potential PET-MAD (179 atoms): 682 s on 16 vCPUs (AMD EPYC).", "rev-vdW-DF2 search for a saddle and its ends in our DFT code, with the learned potential PET-MAD choosing the steps (179 atoms): 2,169 s on 16 vCPUs (Intel Xeon).", "r²SCAN+rVV10 single point on a slab in our DFT code, with a search for lower electronic states (152 atoms): 619 s on 16 vCPUs (Intel Xeon).", "optB88-vdW single point on a slab in our DFT code, with a search for lower electronic states (152 atoms): 168 s on 16 vCPUs (Intel Xeon).", "RPBE single point on a slab in our DFT code, with a search for lower electronic states (152 atoms): 95 s on 16 vCPUs (Intel Xeon).", "r²SCAN+rVV10 single point on a slab in our DFT code, with a search for lower electronic states (179 atoms): 263 s on 32 vCPUs (AMD EPYC).", "optB88-vdW single point on a slab in our DFT code, with a search for lower electronic states (179 atoms): 305 s on 32 vCPUs (AMD EPYC).", "RPBE single point on a slab in our DFT code, with a search for lower electronic states (179 atoms): 352 s on 32 vCPUs (Intel Xeon).", "rev-vdW-DF2 force constants of an adsorbate by finite differences in our DFT code, 5 runs (179 atoms): 922 to 2,990 s each on 16 vCPUs (AMD EPYC, Intel Xeon)."]}